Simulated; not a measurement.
{"formula": "C18H14FNO3S", "space_group": "P-1", "property": "electric field gradients and quadrupole couplings", "method": {"name": "r²SCAN+rVV10", "program": "dft", "known_error": "In our tests on 74 crystals, 83 quadrupole couplings of various elements lay typically 10% from the measured ones, and within 25% four times in five, though small ones can be far off."}, "notes": ["The gradients are for atoms at rest. Vzz is the tensor's principal value of largest size. A coupling is the size of eQVzz/h, for the isotope's tabulated quadrupole moment Q (Stone, IAEA, INDC(NDS)-0833, 2021). A site's number counts its element's sites in the structure's order.", "Our tests had no ²H, and no ¹⁴N in a molecule. Where water or a CH₃, NH₃ or NH₄ group turns, a measured coupling is an average, and can be far smaller.", "The remaining notes are on the crystal's structure and ground state.", "In a crystal of molecules, the gap in r²SCAN+rVV10 was typically 35 to 45% narrower than by G₀W₀ in our tests."], "structure": {"cell": {"a": 8.081, "b": 9.419, "c": 11.314, "alpha": 102.22, "beta": 108.69, "gamma": 103.03}, "sites": [["C", "2i", 0.0335, 0.4785, 0.1854], ["C", "2i", 0.0666, 0.3513, 0.1241], ["C", "2i", 0.1469, 0.6229, 0.2026], ["C", "2i", 0.2113, 0.3631, 0.0817], ["C", "2i", 0.2095, 0.1689, 0.6391], ["C", "2i", 0.2229, 0.1206, 0.5185], ["C", "2i", 0.2358, 0.3228, 0.6951], ["C", "2i", 0.2285, 0.8153, 0.6943], ["C", "2i", 0.2341, 0.7726, 0.5707], ["C", "2i", 0.2621, 0.2276, 0.4561], ["C", "2i", 0.2741, 0.4287, 0.6307], ["C", "2i", 0.2868, 0.3813, 0.5098], ["C", "2i", 0.2925, 0.638, 0.161], ["C", "2i", 0.3253, 0.5082, 0.1014], ["C", "2i", 0.3897, 0.8614, 0.8056], ["C", "2i", 0.3997, 0.7755, 0.5569], ["C", "2i", 0.4399, 0.1819, 0.3317], ["C", "2i", 0.4444, 0.1381, 0.2066], ["H", "2i", 0.0806, 0.5374, 0.783], ["H", "2i", 0.1191, 0.724, 0.2472], ["H", "2i", 0.0998, 0.8147, 0.7047], ["H", "2i", 0.1083, 0.7363, 0.484], ["H", "2i", 0.18, 0.087, 0.6898], ["H", "2i", 0.1612, 0.0396, 0.1072], ["H", "2i", 0.2041, 0.0016, 0.4732], ["H", "2i", 0.2287, 0.3597, 0.7902], ["H", "2i", 0.2952, 0.5488, 0.6743], ["H", "2i", 0.316, 0.4615, 0.4575], ["H", "2i", 0.3812, 0.75, 0.1739], ["H", "2i", 0.3879, 0.8963, 0.9026], ["H", "2i", 0.4043, 0.7424, 0.4606], ["H", "2i", 0.4382, 0.5193, 0.0689], ["O", "2i", 0.0668, 0.1073, 0.8905], ["O", "2i", 0.2711, 0.179, 0.3341], ["O", "2i", 0.4031, 0.2444, 0.9711], ["N", "2i", 0.2776, 0.09, 0.0945], ["S", "2i", 0.2404, 0.1958, -0.0029], ["F", "2i", 0.045, 0.7884, 0.8968]], "relaxed_in": "r²SCAN+rVV10", "starting_structure": "a measured one from the Crystallography Open Database"}, "values": {"sites": {"C1": {"Vzz_1e21_V_per_m2": 2.25, "asymmetry": 0.26}, "C2": {"Vzz_1e21_V_per_m2": -4.18, "asymmetry": 0.78}, "C3": {"Vzz_1e21_V_per_m2": 3.34, "asymmetry": 0.11}, "C4": {"Vzz_1e21_V_per_m2": -1.7, "asymmetry": 0.35}, "C5": {"Vzz_1e21_V_per_m2": 3.26, "asymmetry": 0.08}, "C6": {"Vzz_1e21_V_per_m2": 2.62, "asymmetry": 0.19}, "C7": {"Vzz_1e21_V_per_m2": 2.72, "asymmetry": 0.16}, "C8": {"Vzz_1e21_V_per_m2": 2.57, "asymmetry": 0.06}, "C9": {"Vzz_1e21_V_per_m2": 2.98, "asymmetry": 0.12}, "C10": {"Vzz_1e21_V_per_m2": -3.69, "asymmetry": 0.63}, "C11": {"Vzz_1e21_V_per_m2": 3.11, "asymmetry": 0.08}, "C12": {"Vzz_1e21_V_per_m2": 2.54, "asymmetry": 0.2}, "C13": {"Vzz_1e21_V_per_m2": 2.76, "asymmetry": 0.08}, "C14": {"Vzz_1e21_V_per_m2": 3.25, "asymmetry": 0.32}, "C15": {"Vzz_1e21_V_per_m2": 2.97, "asymmetry": 0.25}, "C16": {"Vzz_1e21_V_per_m2": 1.97, "asymmetry": 0.37}, "C17": {"Vzz_1e21_V_per_m2": -3.51, "asymmetry": 0.4}, "C18": {"Vzz_1e21_V_per_m2": -2.42, "asymmetry": 0.71}, "H1": {"Vzz_1e21_V_per_m2": 2.9, "asymmetry": 0.07, "isotope": "2H", "quadrupole_coupling_size_MHz": 0.2, "highest_NQR_line_MHz": 0.154}, "H2": {"Vzz_1e21_V_per_m2": 2.84, "asymmetry": 0.06, "isotope": "2H", "quadrupole_coupling_size_MHz": 0.196, "highest_NQR_line_MHz": 0.15}, "H3": {"Vzz_1e21_V_per_m2": 2.91, "asymmetry": 0.06, "isotope": "2H", "quadrupole_coupling_size_MHz": 0.201, "highest_NQR_line_MHz": 0.154}, "H4": {"Vzz_1e21_V_per_m2": 2.85, "asymmetry": 0.06, "isotope": "2H", "quadrupole_coupling_size_MHz": 0.197, "highest_NQR_line_MHz": 0.151}, "H5": {"Vzz_1e21_V_per_m2": 2.85, "asymmetry": 0.05, "isotope": "2H", "quadrupole_coupling_size_MHz": 0.197, "highest_NQR_line_MHz": 0.15}, "H6": {"Vzz_1e21_V_per_m2": 3.16, "asymmetry": 0.21, "isotope": "2H", "quadrupole_coupling_size_MHz": 0.218, "highest_NQR_line_MHz": 0.175}, "H7": {"Vzz_1e21_V_per_m2": 2.91, "asymmetry": 0.06, "isotope": "2H", "quadrupole_coupling_size_MHz": 0.201, "highest_NQR_line_MHz": 0.154}, "H8": {"Vzz_1e21_V_per_m2": 2.91, "asymmetry": 0.06, "isotope": "2H", "quadrupole_coupling_size_MHz": 0.201, "highest_NQR_line_MHz": 0.154}, "H9": {"Vzz_1e21_V_per_m2": 2.85, "asymmetry": 0.06, "isotope": "2H", "quadrupole_coupling_size_MHz": 0.197, "highest_NQR_line_MHz": 0.151}, "H10": {"Vzz_1e21_V_per_m2": 2.88, "asymmetry": 0.06, "isotope": "2H", "quadrupole_coupling_size_MHz": 0.199, "highest_NQR_line_MHz": 0.152}, "H11": {"Vzz_1e21_V_per_m2": 2.86, "asymmetry": 0.06, "isotope": "2H", "quadrupole_coupling_size_MHz": 0.198, "highest_NQR_line_MHz": 0.151}, "H12": {"Vzz_1e21_V_per_m2": 2.87, "asymmetry": 0.06, "isotope": "2H", "quadrupole_coupling_size_MHz": 0.198, "highest_NQR_line_MHz": 0.152}, "H13": {"Vzz_1e21_V_per_m2": 2.87, "asymmetry": 0.08, "isotope": "2H", "quadrupole_coupling_size_MHz": 0.198, "highest_NQR_line_MHz": 0.152}, "H14": {"Vzz_1e21_V_per_m2": 2.92, "asymmetry": 0.04, "isotope": "2H", "quadrupole_coupling_size_MHz": 0.202, "highest_NQR_line_MHz": 0.153}, "O1": {"Vzz_1e21_V_per_m2": 11.9, "asymmetry": 0.2, "isotope": "17O", "quadrupole_coupling_size_MHz": 7.38, "highest_NQR_line_MHz": 2.19}, "O2": {"Vzz_1e21_V_per_m2": 17.7, "asymmetry": 0.79, "isotope": "17O", "quadrupole_coupling_size_MHz": 11.0, "highest_NQR_line_MHz": 3.01}, "O3": {"Vzz_1e21_V_per_m2": 11.5, "asymmetry": 0.17, "isotope": "17O", "quadrupole_coupling_size_MHz": 7.09, "highest_NQR_line_MHz": 2.11}, "N": {"Vzz_1e21_V_per_m2": -10.1, "asymmetry": 0.34, "Vzz_axis": "at 72° to the line to its nearest atom, an H", "isotope": "14N", "quadrupole_coupling_size_MHz": 4.99, "highest_NQR_line_MHz": 4.17}, "S": {"Vzz_1e21_V_per_m2": 3.5, "asymmetry": 0.42, "isotope": "33S", "quadrupole_coupling_size_MHz": 5.87, "highest_NQR_line_MHz": 3.02}, "F": {"Vzz_1e21_V_per_m2": 27.4, "asymmetry": 0.18}}}, "ground_state": {"method": "r²SCAN+rVV10", "program": "dft", "energy_above_hull_meV_per_atom": 268, "magnetic_order": "none"}, "notes_on_the_results": {"notes": ["By Löwdin's projections, N's p orbital along the axis of Vzz holds 1.74 electrons, and the two across it 1.24 each on average. These counts move charge from anions to cations, so they compare only between sites with like neighbours, and to about 0.03 electron. In our tests such counts followed large changes of a gradient, but not always those of about 10%."]}, "run_times": {"this_property": ["r²SCAN+rVV10 single point with electric field gradients (76 atoms, 60 k-points): 68 s on 16 vCPUs (Intel Xeon).", "r²SCAN+rVV10 single point (76 atoms, 60 k-points): 40 s on 16 vCPUs (AMD EPYC).", "Together these used 29 vCPU-minutes."]}}